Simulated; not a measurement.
{"formula": "Sb2S3", "space_group": "Pnma", "property": "relaxed structure and ground state", "method": {"name": "r²SCAN", "program": "dft", "spin_orbit_shift_from": {"band gap": "r²SCAN+SOC", "formation energy": "r²SCAN+SOC"}, "in_general": "The crystal is relaxed with density functional theory in a plane-wave PAW code, using r²SCAN, a meta-GGA functional, with spin. DFT starts from a learned potential's guess (PET-MAD or PET-OMat) where that lies near the starting structure, and from the starting structure too where the guess goes far. A few collinear magnetic orders are tried wherever a moment survives, and the relaxation keeps the starting symmetry unless such an order lowers it. All this is at 0 K, for perfectly ordered crystals, without zero-point energy, spin–orbit coupling, a Hubbard U or long-range dispersion forces."}, "structure": {"cell": {"a": 11.858, "b": 3.845, "c": 11.404}, "sites": [["Sb", "4c", 0.0348, 0.25, 0.1734], ["Sb", "4c", 0.358, 0.25, 0.966], ["S", "4c", 0.0478, 0.25, 0.6202], ["S", "4c", 0.1994, 0.25, 0.3121], ["S", "4c", 0.3756, 0.25, 0.5619]], "relaxed_in": "r²SCAN", "starting_structure": "a measured one from the Crystallography Open Database", "before_relaxation": {"space_group": "Pnma", "cell": {"a": 11.314, "b": 3.837, "c": 11.234}, "sites": [["Sb", "4c", 0.0294, 0.25, 0.174], ["Sb", "4c", 0.3506, 0.25, 0.964], ["S", "4c", 0.0498, 0.25, 0.623], ["S", "4c", 0.2078, 0.25, 0.3081], ["S", "4c", 0.3751, 0.25, 0.5612]]}}, "values": {"volume_Å3_per_atom": 26.0, "density_g_per_cm3": 4.34, "formation_energy_eV_per_atom": -0.304, "cohesive_energy_eV_per_atom": 3.09, "band_gap_eV": 1.56, "least_direct_gap_eV": 1.64, "formation_energy_with_spin_orbit_eV_per_atom": -0.294, "band_gap_with_spin_orbit_eV": 1.51, "magnetic_order": "none"}, "measured": ["Measured at 293 K: a = 11.314 Å, b = 3.837 Å and c = 11.234 Å (Kyono et al., Physics and Chemistry of Minerals, 2002; COD 9007051). The relaxed volume is 6.6% larger. In the measured cell, the relaxed fractional coordinates put every atom within 0.11 Å of its measured place."], "notes_on_the_results": {"notes": ["Relaxed Sb₂S₃: space group Pnma, 20 atoms in the primitive cell, 26.00 Å³ per atom, 4.34 g/cm³", "Neighbours: Sb1 has 6 S (3 at 2.51 to 2.54 and 3 at 3.19 to 3.28 Å) [SbS₃ trigonal pyramid]. Sb2 has 5 S (1 at 2.46, 2 at 2.69 and 2 at 2.83 Å). S1 has 5 Sb (1 at 2.46, 2 at 2.83 and 2 at 3.19 Å). S2 has 3 Sb (1 at 2.51 and 2 at 2.69 Å). S3 has 3 Sb (2 at 2.54 and 1 at 3.28 Å, the nearest two 98° apart). The shortest Sb–Sb distance is 3.84 Å.", "The strongest bonds, judged by their lengths, form chains, and the shortest contact between those is Sb–S at 3.28 Å.", "Formation energy: −0.304 eV per atom, from rhombohedral Sb (space group R-3m) and orthorhombic S₈ (space group Fddd).", "Magnetism: no moments survive from a start with parallel spins.", "Band gap (r²SCAN): 1.56 eV, indirect, from Γ to the zone-boundary point k = (0, 0, 0.5). At their nearest, the two edges' k-points lie 0.28 Å⁻¹ apart. The least direct gap is 1.64 eV, at a point near k = (0, 0, 0.44). Here k is in the reciprocal axes of the conventional cell.", "Band gap in r²SCAN, with spin–orbit coupling: 1.51 eV, against 1.56 eV without it. With it the least direct gap is 1.58 eV.", "In r²SCAN the coupling raises the formation energy by 0.010 eV per atom, to −0.294."]}, "run_times": {"this_calculation": ["r²SCAN single point, 2 runs (20 atoms): 9 s (12 k-points) and 47 s (20 k-points, spin-polarised) on 4 vCPUs (Intel Xeon).", "r²SCAN relaxation, 2 runs (20 atoms): 41 s (90 k-points, 2 steps) and 2.2 min (20 k-points, 8 steps) on 16 vCPUs (Intel Xeon).", "r²SCAN single point with band energies, 2 runs (20 atoms, 20 k-points): 9 s (bands at 21 k-points) and 56 s (bands at 59 k-points) on 16 vCPUs (Intel Xeon).", "r²SCAN single point with band energies, 2 runs (20 atoms, 20 k-points): 22 s (bands at 17 k-points) and 27 s (bands at 15 k-points) on 4 vCPUs (Intel Xeon).", "r²SCAN+SOC single point with band energies (20 atoms, 12 k-points, bands at 14 k-points): 4.6 min on 16 vCPUs (Intel Xeon).", "Together these used 2.4 vCPU-hours."]}}